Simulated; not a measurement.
{"formula": "Ag2GaBO4", "space_group": "I-4", "property": "point defect", "of": {"defect": "N on O's site"}, "method": {"name": "DD-RSH-CAM supercell at one k-point, with the atoms held where r²SCAN left them after a search in PBEsol, and corrected for its size, with a higher spin's energy counted from its closed shell's by a second code", "program": "VASP 6.6.1, with our DFT code for the band gap and the permittivities, our DFT code for the energy of a higher spin against its closed shell, and pydefect 0.10.1 for the correction", "known_error": "Four deep acceptors' levels were 0.4 to 1.2 eV deeper than measured. None of those checks against measurement had a state whose energy was counted from its closed shell's by a second code, as one is here."}, "notes": ["Charges from +1 to −1 were calculated, in a supercell of 64 atoms whose images lie 9.8 Å apart. There, at one mean-value k-point, away from Γ, VASP relaxed nine defect structures with PBEsol, and then, with r²SCAN, the best at each charge that the defect held. A relaxation stops, often at its first step in the second functional, once it is predicted to gain under 4 meV more in the first or 8 meV in the second, and that gain is counted. One that runs out of steps may have up to 50 meV left. The size correction (after Kumagai and Oba) uses a static permittivity of 10.7 to 11.7 by axis.", "VASP then ran DD-RSH-CAM on four of the defect's structures and on the perfect cell, with the atoms held. Those are the states that were stable in r²SCAN or might become so, and the hybrid hasn't tested any other charge. The valence-band top is the perfect cell's highest level, moved by r²SCAN's step from its k-point to the true top, and the gap of 3.2 eV is DD-RSH-CAM's by our DFT code. DD-RSH-CAM's share of exact exchange falls from 100% at short range to 22% at long range, which is the inverse of the crystal's electronic permittivity, and is half way between at 0.3 Å.", "In our tests on nine oxides of Zn, Cd or main-group metals, DD-RSH-CAM's gap was always wider than the measured one, by 0.7 eV on average. So this gap may be too wide, and levels may lie nearer one edge or both than is given.", "The remaining notes are on the crystal's structure and ground state.", "r²SCAN puts Cu's and Ag's filled d levels too high, so such a compound's gap is typically 0.8 to 1.5 eV too narrow, and can close."], "caution": "Some of these results are doubtful; see the notes after them.", "structure": {"cell": {"a": 4.894, "c": 7.507}, "sites": [["Ag", "2a", 0, 0, 0], ["Ag", "2c", 0, 0.5, 0.25], ["Ga", "2b", 0, 0, 0.5], ["B", "2d", 0, 0.5, 0.75], ["O", "8g", 0.1277, 0.2842, 0.6385]], "relaxed_in": "r²SCAN", "starting_structure": "a calculated one from the Alexandria database"}, "values": {"host_band_gap_eV": 3.21, "stable_charges": [1, 0, -1], "transition_levels": [{"charges": "+1/0", "above_valence_band_eV": null, "below_conduction_band_eV": null}, {"charges": "0/-1", "above_valence_band_eV": 2.52, "below_conduction_band_eV": 0.69}]}, "ground_state": {"method": "r²SCAN", "program": "our DFT code", "energy_above_hull_meV_per_atom": 77, "magnetic_order": "none"}, "notes_on_the_results": {"notes": ["As the Fermi level rises through the gap, the defect's charge goes from +1 to 0, then −1. (0/−1) lies 2.52 eV above the valence-band top and 0.69 eV below the conduction-band bottom.", "At a charge of −1, it has 1 B at 1.51 Å, 1 Ga at 1.84 Å and 2 Ag at 2.18 to 2.22 Å, where O had 1 B at 1.49 Å, 1 Ga at 1.85 Å and 1 Ag at 2.35 Å. At a charge of 0, with one unpaired electron and 58% of the atoms' spin on one N, it has 1 B at 1.55 Å, 1 Ga at 1.90 Å and 2 Ag at 2.22 Å, where O had 1 B at 1.49 Å, 1 Ga at 1.85 Å and 1 Ag at 2.35 Å. At a charge of +1, with two unpaired electrons and 49% of the atoms' spin on one N, it has 1 B at 1.56 Å, 1 Ga at 1.92 Å and 2 Ag at 2.14 to 2.27 Å, where O had 1 B at 1.49 Å, 1 Ga at 1.85 Å and 1 Ag at 2.44 Å.", "Where a closed shell's last filled and first empty orbitals lay close in energy and were at least partly localised, our DFT code relaxed it in r²SCAN both without spin and as a triplet. For the charge of +1, where they lay 0.22 eV apart, the triplet was then relaxed in VASP too, and there it lies 0.76 eV higher than the closed shell once the spread carriers have moved with the band edges (0.12 eV lower before). So the spin at +1 is unsure in r²SCAN. Our DFT code then ran DD-RSH-CAM on both spins, each held at its own structure in r²SCAN. The higher spin's energy is VASP's for the closed shell plus our DFT code's difference, and its atoms' spins are our DFT code's, by Hirshfeld's partition. In DD-RSH-CAM the triplet at +1 is 0.56 eV lower than the closed shell, and takes its place. At the closed shell's structure instead, the triplet lies 0.08 eV lower than the closed shell. No state with opposed spins and no net moment was sought.", "At a charge of +1, DD-RSH-CAM leaves a force of 1.6 eV/Å, net of any in the perfect cell, on an atom, so that state might gain up to some tenths of an eV by relaxing.", "Each charge's spin was chosen at a k-point that splits degenerate levels, and in PBEsol unless another came close there or a triplet was run as above, so a higher one may be the true one. Only the nearest neighbours are listed, so longer bonds may be left out.", "With two or more holes, this defect may have a lower structure than the search found, since the atoms around it can then bond or move in more ways than were tried. So the values that this is likeliest to change aren't given, and the others are for the structures that were found."]}, "run_times": {"this_property": ["Our DFT code, r²SCAN DFPT permittivity and Born charges with their ground state (8 atoms, 245 k-points, further k-points of its own for the field's response): 79 s on 4 vCPUs (Intel Xeon Platinum 8488C).", "Our DFT code, RPA@r²SCAN dielectric matrix at one q-point with its ground state (8 atoms, 9 k-points, 807 empty bands, 150 eV screening cutoff): 12 s on 4 vCPUs (AMD EPYC).", "Our DFT code, DD-RSH-CAM single point (8 atoms, 6×6×6 k-mesh): 44 s on 16 vCPUs (Intel Xeon 6975P-C).", "Our DFT code, DD-RSH-CAM's screened stand-in single point with band energies (8 atoms, 6×6×6 k-mesh, bands at 2 k-points): 51 s on 16 vCPUs (Intel Xeon).", "Our DFT code, r²SCAN single point (8 atoms, 5×5×5 k-mesh): 5 s on 4 vCPUs (Intel Xeon 6975P-C).", "Our DFT code, HSE06 single point with band energies (8 atoms, 6×6×6 k-mesh, bands at 2 k-points): 30 s on 16 vCPUs (AMD EPYC).", "Our DFT code, r²SCAN single point with band energies (8 atoms, 6×6×6 k-mesh, bands at 4 k-points): 11 s on 4 vCPUs (Intel Xeon Platinum 8175M).", "Our DFT code, r²SCAN DFPT Γ-point phonons, permittivity and Born charges with their ground state (8 atoms, 245 k-points, further k-points of its own for the field's response): 1.9 min on 4 vCPUs (Intel Xeon 6975P-C).", "pydefect, finite-size charge corrections, 24 runs: 1 to 3 s each on 4 vCPUs (AMD EPYC), summing to 58 s.", "Our DFT code, r²SCAN relaxation of a supercell's atoms, to compare its spins, 2 runs (64 atoms, 1 k-point): 41 s (2 steps) and 9.7 min (spin-polarised, 12 steps) on 4 vCPUs (Intel Xeon).", "Our DFT code, DD-RSH-CAM single point of a supercell, to compare its spins, 3 runs (64 atoms, 1 k-point): from 3.2 min to 16 min (spin-polarised) on 4 vCPUs (Intel Xeon), summing to 27 min.", "Its runs, timed or not, include those on the perfect crystal, and the semilocal search for the defect's structures."]}}